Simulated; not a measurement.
{"material": "amorphous In₅₀Ga₂₃Sn₁₈Zn₉ oxide", "nominal_atomic_percent": {"Ga": 9.04, "In": 19.65, "O": 60.71, "Sn": 7.07, "Zn": 3.54}, "how_its_cells_were_made": "The learned potential PET-MAD-S 1.6 cooled 6 melts of about 99 atoms (starting temperature 3300 to 3800 K) at 72 to 84 K/ps, with its pressure corrected to DFT's, to 45% of their starting temperature, and then to 300 K in a few ps. VASP, in r²SCAN+rVV10 without spin, then relaxed each glass's atoms and volume at 0 K. Springs kept the hot anions from pairing. So fast a quench leaves more disorder than a real glass has, and the composition may really crystallise or unmix.", "cell": "Number 4 of 6. One cell's values scatter about the glass's.", "atoms_in_the_cell": {"Ga": 9, "In": 19, "O": 59, "Sn": 7, "Zn": 3}, "structure": {"method": "A learned potential's quench, last relaxed in r²SCAN+rVV10 by our DFT code.", "cubic_cell_side_angstrom": 10.741, "positions_angstrom": {"Ga": [[4.27, 6.82, 3.04], [6.79, 0.09, 5.96], [3.4, 10.18, 0.09], [0.49, 10.31, 1.58], [3.21, 5.74, 5.5], [6.63, 6.22, 0.75], [5.05, 1.79, 0.93], [6.44, 7.37, 4.76], [9.69, 6.88, 4.66]], "In": [[2.61, 4.11, 7.97], [5.09, 10.2, 3.23], [2.21, 1.77, 2.56], [0.95, 7.63, 7.29], [7.72, 8.05, 7.45], [4.07, 2.11, 5.87], [9.46, 5.27, 7.81], [8.21, 8.88, 2.48], [4.05, 4.61, 0.18], [1.89, 8.77, 4.24], [4.87, 1.39, 8.67], [1.52, 10.7, 8.04], [4.39, 9.01, 6.53], [8.88, 0.55, 8.1], [4.89, 3.68, 3.27], [6.47, 9.43, 10.55], [0.77, 2.74, 5.77], [7.76, 1.42, 2.86], [5.86, 4.81, 7.03]], "O": [[10.7, 1.08, 8.91], [8.16, 9.57, 9.24], [2.41, 4.14, 5.96], [7.4, 1.54, 6.99], [10.03, 3.99, 9.79], [4.45, 8.64, 10.71], [3.67, 9.69, 4.69], [0.74, 4.49, 1.51], [3.09, 0.42, 9.31], [2.52, 7.43, 2.65], [5.72, 8.38, 8.3], [8.31, 1.81, 9.86], [8.46, 3.12, 3.98], [5.5, 5.95, 9.99], [5.41, 3.79, 5.27], [1.01, 9.65, 6.19], [10.49, 8.45, 4.07], [7.53, 4.3, 8.21], [6.35, 8.99, 5.72], [2.26, 3.78, 9.93], [7.58, 7.8, 0.68], [3.88, 0.37, 1.66], [0.77, 2.83, 3.69], [2.79, 6.33, 10.43], [2.94, 8.44, 7.95], [10.05, 1.23, 5.99], [0.1, 6.97, 0.29], [7.03, 6.38, 6.28], [5.64, 8.12, 3.04], [8.06, 7.27, 3.82], [10.47, 5.53, 3.72], [0.21, 8.98, 8.74], [5.48, 3.1, 10.22], [3.3, 5.16, 3.63], [5.23, 5.6, 1.9], [8.93, 10.58, 3.54], [3.74, 1.93, 3.91], [9.25, 2.45, 1.53], [1.13, 10.6, 3.29], [0.91, 1.28, 0.92], [3.66, 3.05, 1.49], [8.59, 9.83, 6.49], [5.56, 0.53, 10.35], [8.71, 6.89, 8.96], [4.53, 3.14, 7.7], [6.81, 10.34, 1.81], [4.62, 6.88, 5.01], [0.87, 5.69, 8.32], [6.23, 2.55, 2.09], [6.32, 0.76, 4.34], [9.7, 9.48, 1.01], [3.98, 5.82, 7.58], [9.74, 7.02, 6.48], [1.77, 9.48, 0.55], [1.88, 7.02, 5.5], [9.91, 3.88, 6.43], [5.0, 0.34, 6.84], [7.83, 4.86, 0.74], [2.2, 1.71, 6.94]], "Sn": [[9.97, 3.79, 2.84], [10.25, 2.14, 10.54], [10.12, 10.22, 5.08], [0.83, 5.22, 10.34], [7.45, 3.59, 10.06], [9.62, 8.29, 10.09], [4.21, 7.3, 9.13]], "Zn": [[1.91, 7.65, 0.83], [1.54, 5.58, 2.98], [8.49, 2.7, 5.86]]}}, "density": {"method": "The volume that VASP's r²SCAN+rVV10 gave after the learned potential's quench.", "known_error": "It was 4% from the measured density (root mean square) in 45 oxide glasses and dense films.", "g_per_cm3": 6.41}, "thermal_conductivity": {"method": "Calculated by the harmonic theory of Allen and Feldman, in r²SCAN+rVV10 without spin, by our plane-wave PAW DFT code. That relaxed the cell's atoms again at its volume, to 0.003 eV/Å, and found its force constants by perturbation theory, at 500 eV and Γ. They were interpolated to 4×4×4 wavevectors, with the long-ranged forces of the Born charges. A mode's diffusivity sums its couplings to the others by the heat flux, and we gave that sum's delta function a Gaussian's standard deviation of 1.1 meV, which is four spacings of the lower half of the modes. The modes have Bose–Einstein statistics, and the structure is frozen at every temperature. Anharmonicity, the long free paths of sound waves, any electrons' heat and a film's interfaces are left out.", "known_error": "It usually reads low, and it failed its check on films. For about 55 bulk oxide glasses at room temperature, it gave a median 0.8 of the measured value, and 0.65 to 1.1 for eight in ten. About a quarter of those were measured as diffusivities, which we multiplied by our own heat capacities. For 19 oxide and nitride films the median was 0.8 too, but that range was 0.5 to 1.6, and it predicted the changes between one laboratory's films no better than assuming none. In–Zn and In–Ga–Zn oxides read 0.45 to 0.75, and no oxide of Hf or Zr could be checked. Other temperatures are nearly unchecked, and the cold values can be much lower still, as Si₃N₄'s was at 100 K.", "at_300_k_w_per_m_k": 0.786, "along_x_y_and_z_at_300_k_w_per_m_k": [0.778, 0.766, 0.815], "by_temperature_w_per_m_k": {"100 K": 0.445, "150 K": 0.582, "200 K": 0.676, "250 K": 0.741, "300 K": 0.786, "400 K": 0.841, "500 K": 0.871, "600 K": 0.889}}, "dielectric_response": {"method": "Perturbation theory in r²SCAN+rVV10 by our DFT code, on a shifted 2×2×2 mesh, with the ions' part from the harmonic modes at Γ. One soft mode can dominate that part in a cell.", "known_error": "These weren't themselves checked against measurements. In 356 oxide cells both constants were a median 2% above those of a method in VASP, whose static constant erred by about 25% against measured oxides. That one was 1.6 to 1.8 times too high for five of nine films with much La or Zr, and only 0.4 to 0.6 of the four highest measured constants, those of Nb₂O₅, SrTa₂O₆, LaLuO₃ and a bismuth borate.", "electronic_dielectric_constant": 4.19, "static_dielectric_constant": 20.0, "mean_born_charges_e": {"Ga": 2.95, "In": 3.29, "O": -2.09, "Sn": 3.96, "Zn": 2.11}}, "run_times": ["r²SCAN+rVV10 relaxation, perturbation theory with a field and Allen–Feldman sums in our DFT code (97 atoms): 615 s on 16 vCPUs (AMD EPYC)."]}